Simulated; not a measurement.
{"formula": "CaEuH2I2", "space_group": "P4mm", "property": "magnetic ground state among collinear orders", "method": {"name": "r²SCAN+rVV10", "program": "dft", "known_error": "On compounds whose moments are Eu's in our tests, it told rightly whether a magnet has a net moment or is an antiferromagnet in 40 of 65, gave a net moment to 25 of the 51 antiferromagnets, and gave moments to all 6 that have no magnetic order. Its competing phases and elements may have used any of our builds. Put on one zero, their energies agreed within 0.13 meV per atom in nine of ten, but about one magnetic run in fifty ended in another state."}, "notes": ["The moments are spins alone, and a site's is that within a sphere whose radius is about 0.4 of its atom's shortest bond.", "The values with spin–orbit coupling rest on a further run, with no atom moved and the spins started along c. All the others leave it out.", "r²SCAN can make the volume of a compound of divalent Eu 5% too small.", "r²SCAN puts europium's filled 4f states too high, so the real gap may be much wider than r²SCAN's.", "With spin–orbit coupling a gap in r²SCAN+rVV10 is usually too narrow, so it needn't be nearer the real one than the gap without."], "caution": "Some of these results are doubtful; see the notes after them.", "values": {"magnetic_order": "ferromagnetic", "kind_of_order_is_decided_in_this_method": false, "net_moment_μB_per_formula_unit": 7.0, "magnetisation_T": 0.56, "site_moments_μB": {"Eu": 6.69}, "with_spin_orbit": {"sizes_of_spin_moments_μB": {"Eu": 6.66}, "net_spin_moment_μB_per_formula_unit": 6.98}, "without_it_on_the_same_k_points": {"sizes_of_spin_moments_μB": {"Eu": 6.69}, "net_spin_moment_μB_per_formula_unit": 7.0}, "list_of_orders": [{"order": "parallel spins", "energy_meV_per_magnetic_atom": 0}, {"order": "spins opposed in none of the Eu–Eu pairs at 4.09 Å and all at 8.66 Å", "energy_meV_per_magnetic_atom": 0.3}, {"order": "spins opposed in half of the Eu–Eu pairs at 4.09 Å and none at 8.66 Å", "energy_meV_per_magnetic_atom": 1.6}, {"order": "spins opposed in half of the Eu–Eu pairs at 4.09 Å and all at 8.66 Å", "energy_meV_per_magnetic_atom": 1.7}, {"order": "spins opposed in all of the Eu–Eu pairs at 4.09 Å and none at 8.66 Å", "energy_meV_per_magnetic_atom": 2.0}]}, "structure": {"cell": {"a": 4.092, "c": 8.664}, "sites": [["Ca", "1a", 0, 0, 0], ["Eu", "1b", 0.5, 0.5, 0.2859], ["H", "2c", 0.5, 0, 0.1382], ["I", "1a", 0, 0, 0.469], ["I", "1b", 0.5, 0.5, 0.8254]], "relaxed_in": "r²SCAN+rVV10", "starting_structure": "a calculated one from the Open Quantum Materials Database"}, "ground_state": {"method": "r²SCAN+rVV10", "program": "dft", "energy_above_hull_meV_per_atom": 4}, "notes_on_the_results": {"notes": ["By their coarse meshes of k-points, the list's energies can be several meV off.", "The magnetic order is undecided, since the lowest states are too close to rank with confidence. One of them has opposed spins and no net moment, and the values are for another.", "This is the lowest state found from six collinear starts. The list's distances and energies, per Eu, are from rougher runs with fewer k-points, on the structure relaxed from parallel spins. With the full k-points, and relaxed only where that promised a gain, the best other state lies 0.3 meV per Eu higher. In the rougher runs, an opposed order at +1.7 meV per Eu has a gap in r²SCAN+rVV10 that is 0.05 eV wider than parallel spins'. The list leaves out further states, from +2.1 up."]}}